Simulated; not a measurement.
{"material": "amorphous Hf₆₀Y₁₆Zr₁₆Mg₈ oxide", "nominal_atomic_percent": {"Hf": 21.13, "Mg": 2.82, "O": 64.79, "Y": 5.63, "Zr": 5.63}, "how_its_cells_were_made": "The learned potential PET-MAD-S 1.6 cooled 6 melts of about 100 atoms (starting temperature 4200 to 4500 K) at 92 to 99 K/ps, with its pressure corrected to DFT's, to 45% of their starting temperature, and then to 300 K in a few ps. VASP, in r²SCAN+rVV10 without spin, then relaxed each glass's atoms and volume at 0 K. Springs kept the hot anions from pairing. So fast a quench leaves more disorder than a real glass has, and the composition may really crystallise or unmix.", "cells": 6, "density": {"method": "The volume that VASP's r²SCAN+rVV10 gave after the learned potential's quench.", "known_error": "It was 4% from the measured density (root mean square) in 45 oxide glasses and dense films.", "g_per_cm3": 7.88}, "thermal_conductivity": {"method": "Calculated by the harmonic theory of Allen and Feldman, in r²SCAN+rVV10 without spin, by our plane-wave PAW DFT code. That relaxed each cell's atoms again at its volume, to 0.003 eV/Å, and found its force constants by perturbation theory, at 500 eV and Γ. They were interpolated to 4×4×4 wavevectors, with the long-ranged forces of the Born charges. A mode's diffusivity sums its couplings to the others by the heat flux, and we gave that sum's delta function a Gaussian's standard deviation of 1.1 to 1.2 meV, which is four spacings of the lower half of the modes. The modes have Bose–Einstein statistics, and the structure is frozen at every temperature. Anharmonicity, the long free paths of sound waves, any electrons' heat and a film's interfaces are left out.", "known_error": "It usually reads low, and it failed its check on films. For about 55 bulk oxide glasses at room temperature, it gave a median 0.8 of the measured value, and 0.65 to 1.1 for eight in ten. About a quarter of those were measured as diffusivities, which we multiplied by our own heat capacities. For 19 oxide and nitride films the median was 0.8 too, but that range was 0.5 to 1.6, and it predicted the changes between one laboratory's films no better than assuming none. In–Zn and In–Ga–Zn oxides read 0.45 to 0.75, and no oxide of Hf or Zr could be checked. Other temperatures are nearly unchecked, and the cold values can be much lower still, as Si₃N₄'s was at 100 K.", "numerical_tests": "In tests on three to fourteen oxide cells each, other k-points, a higher cutoff or HSE06 moved the value at 300 K by under 2%. Twice the atoms moved Al₂O₃'s by 2%, and SiO₂'s by −1 ± 8%. VASP's force constants, with our own sum, agreed within 3% in two cells.", "cautions": ["Some of these results are doubtful; see the notes after them."], "at_300_k_w_per_m_k": 0.875, "its_standard_error_over_the_cells": 0.01, "by_cell_at_300_k_w_per_m_k": {"1": 0.878, "2": 0.848, "3": 0.885, "4": 0.921, "5": 0.882, "6": 0.838}, "thermal_diffusivity_at_300_k_mm2_per_s": 0.343, "by_temperature_w_per_m_k": {"100 K": 0.426, "150 K": 0.596, "200 K": 0.722, "250 K": 0.812, "300 K": 0.875, "400 K": 0.953, "500 K": 0.996, "600 K": 1.02}, "notes_on_the_results": {"cautions": ["In cell 6, some interpolated modes away from Γ are imaginary, and are left out."]}}, "minimum_thermal_conductivity": {"method": "Cahill and Pohl's formula, for comparison, with the speeds of sound from Voigt's averages of VASP's r²SCAN+rVV10 elastic constants. For those a learned potential proposed how the ions follow a strain.", "known_error": "For about 75 oxides and nitrides, the value at 300 K was a median 1.0 times the measured one, and 0.7 to 1.6 for eight in ten. Such cells' Young's moduli average about a fifth under the measured ones, so the speeds are probably a tenth low.", "longitudinal_and_transverse_speeds_km_per_s": [4.91, 2.58], "at_300_k_w_per_m_k": 0.94, "at_high_temperature_w_per_m_k": 1.0}, "thermodynamics": {"method": "Our harmonic sums over the same r²SCAN+rVV10 modes of our DFT code, at constant volume.", "known_error": "They weren't checked against measurements. They leave out anharmonicity, expansion, the glass transition and the configurational entropy.", "heat_capacity_j_per_g_k": {"100 K": 0.133, "150 K": 0.202, "200 K": 0.256, "250 K": 0.295, "300 K": 0.324, "400 K": 0.36, "500 K": 0.38, "600 K": 0.392}, "vibrational_entropy_at_300_k_j_per_k_and_mole_of_atoms": 20.1, "zero_point_energy_mev_per_atom": 66.5}, "vibrations": {"method": "Our sums over the same harmonic r²SCAN+rVV10 modes and Allen–Feldman diffusivities of our DFT code, with the cells pooled. A participation ratio is 1 where all atoms share a mode's energy equally.", "known_error": "They weren't checked against measurements. In four cells of various glasses, VASP's wavenumbers agreed within about 5 cm⁻¹ (root mean square). So small a cell describes the lowest band poorly, and overstates a localised mode's participation ratio.", "columns": ["per cent of the modes", "their mean diffusivity in mm²/s", "per cent of the conductivity at 300 K", "their mean participation ratio at Γ", "per cent of the infrared intensity at Γ, by the Born charges of every cell"], "by_wavenumber_per_cm": {"0 to 50": [1.7, 0.859, 5.5, 0.17, 0.2], "50 to 100": [7.5, 0.49, 13.9, 0.23, 0.8], "100 to 150": [10.0, 0.397, 14.6, 0.26, 1.7], "150 to 200": [8.9, 0.356, 11.4, 0.33, 3.5], "200 to 250": [8.5, 0.311, 9.2, 0.37, 8.1], "250 to 300": [7.6, 0.287, 7.2, 0.38, 12.0], "300 to 350": [7.3, 0.302, 6.9, 0.36, 14.6], "350 to 400": [7.4, 0.316, 6.8, 0.36, 15.2], "400 to 450": [7.4, 0.32, 6.4, 0.35, 13.2], "450 to 500": [7.4, 0.297, 5.6, 0.33, 10.1], "500 to 550": [6.6, 0.276, 4.2, 0.31, 7.6], "550 to 600": [5.8, 0.263, 3.2, 0.29, 5.1], "600 to 650": [4.0, 0.255, 1.9, 0.27, 3.2], "650 to 700": [3.4, 0.267, 1.5, 0.28, 1.6], "700 to 750": [3.4, 0.22, 1.1, 0.22, 1.5], "750 to 800": [2.5, 0.124, 0.4, 0.12, 1.1], "800 to 850": [0.6, 0.047, 0.0, 0.06, 0.4], "850 to 900": [0.1, 0.005, 0.0, null, 0.0]}}, "dielectric_response": {"method": "Perturbation theory in r²SCAN+rVV10 by our DFT code, on a shifted 2×2×2 mesh, with the ions' part from the harmonic modes at Γ. One soft mode can dominate that part in a cell, so these are medians over every cell.", "known_error": "These weren't themselves checked against measurements. In 356 oxide cells both constants were a median 2% above those of a method in VASP, whose static constant erred by about 25% against measured oxides. That one was 1.6 to 1.8 times too high for five of nine films with much La or Zr, and only 0.4 to 0.6 of the four highest measured constants, those of Nb₂O₅, SrTa₂O₆, LaLuO₃ and a bismuth borate.", "electronic_dielectric_constant": 4.3, "static_dielectric_constant": 21.4, "mean_born_charges_e": {"Hf": 4.93, "Mg": 2.16, "O": -2.49, "Y": 3.96, "Zr": 5.04}}, "run_times": ["r²SCAN+rVV10 relaxation, perturbation theory with a field and Allen–Feldman sums in our DFT code, 6 runs (97 to 102 atoms): 715 to 823 s each on 16 vCPUs (AMD EPYC)."]}